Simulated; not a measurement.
{"formula": "Ba2HfZrO6", "space_group": "Fm-3m", "property": "lattice thermal conductivity", "of": {"temperature_K": 600}, "method": {"name": "the phonons' Boltzmann equation with three-phonon, four-phonon and isotope scattering, and wave-like tunnelling between branches, on forces from r²SCAN", "program": "The DFT code, phono3py 4.13 and FourPhonon 1.3, with our own scripts for the force constants", "known_error": "In our test of r²SCAN near 300 K on 7 crystals with such strongly damped phonons, it was typically a factor of 1.4 from the measured value, and mostly too low."}, "notes": ["Hf and Zr are ordered here on sites with like surroundings, over which a real sample may mix them at random. The conductivity is the ordered model's. Scattering by disorder is left out, so the disordered alloy's may be several times lower, above all where it mixes unlike masses.", "The conductivity is a mean over directions, for the perfect lattice as it is at 0 K, whether or not that survives to this temperature.", "The force constants were fitted to the forces in 52 randomly displaced supercells, with Born charges found by perturbation theory with r²SCAN.", "The strongest bonds set the cubic forces' share, which says little of a loosely held atom.", "The carriers' medians are weighted by the heat that each mode carries, and that of the free path needn't be the product of the other two. These medians follow whichever modes still carry the heat, so more scattering can raise them.", "Branches are counted from the lowest at each wavevector.", "The phonons' mesh has 729 wavevectors, and a listed mode's share of the heat is that of all its equivalent wavevectors together. The modes nearest Γ also stand for the longer waves that the mesh misses, so their shares, and those of the lowest frequencies, depend on the mesh. The four-phonon rates are sampled at random, so the lifetime and share of a mode that is scattered mostly that way can be far off.", "Tunnelling between branches is in the conductivity, and is left out of the shares of the heat and of the medians.", "The grains' walls are taken to scatter every phonon.", "Wavevectors q are in the reciprocal axes of the conventional cell.", "The values leave out spin–orbit coupling.", "The remaining notes are on the crystal's structure and ground state.", "The gap in r²SCAN is typically 20 to 30% too narrow, by our tests."], "caution": "Some of these results are doubtful; see the notes after them.", "values": {"conductivity_W_per_m_K": 2.6, "isotopically_pure_conductivity_W_per_m_K": 2.6, "conductivity_in_100_nm_grains_W_per_m_K": 2.4, "frequency_below_which_heat_is_carried_in_100_nm_grains_cm-1": {"50%": 129, "90%": 319}, "percent_of_heat_by_the_lowest_three_branches_in_100_nm_grains": 26, "lattice_thermal_diffusivity_mm2_per_s": 0.97, "isochoric_heat_capacity_MJ_per_m3_K": 2.67, "heat_carriers": {"median_free_path_nm": 1.8, "median_speed_km_per_s": 2.9, "median_lifetime_ps": 0.77, "percent_of_heat_capacity_that_carries_half_the_heat": 8.5}, "frequency_below_which_heat_is_carried_cm-1": {"50%": 125, "90%": 310}, "percent_of_heat_by_frequency_cm-1": {"0 to 50": 20, "50 to 100": 21, "100 to 150": 24, "150 to 200": 8, "200 to 250": 7, "250 to 300": 9, "300 to 350": 6, "350 to 400": 1, "over 400": 4}, "percent_of_heat_by_branch": {"1": 13, "2": 13, "3": 4, "4": 8, "5": 1, "6": 3, "7 to 30": 59}, "modes_that_carry_the_most_heat": [{"branch": 4, "at": "q = (1/3, 1/9, 1/9)", "equivalent_wavevectors": 24, "frequency_cm-1": 85, "speed_km_per_s": 4.4, "lifetime_ps": 3.9, "percent_of_heat": 4.3}, {"branch": 2, "at": "q = (1/9, 1/9, 1/9)", "equivalent_wavevectors": 8, "frequency_cm-1": 29, "speed_km_per_s": 3.4, "lifetime_ps": 9.4, "percent_of_heat": 3.1}, {"branch": 1, "at": "q = (1/9, 1/9, 1/9)", "equivalent_wavevectors": 8, "frequency_cm-1": 29, "speed_km_per_s": 3.4, "lifetime_ps": 9.4, "percent_of_heat": 3.1}, {"branch": 2, "at": "q = (2/9, 0, 0)", "equivalent_wavevectors": 6, "frequency_cm-1": 31, "speed_km_per_s": 3.1, "lifetime_ps": 13, "percent_of_heat": 2.5}, {"branch": 1, "at": "q = (2/9, 0, 0)", "equivalent_wavevectors": 6, "frequency_cm-1": 31, "speed_km_per_s": 3.1, "lifetime_ps": 13, "percent_of_heat": 2.5}, {"branch": 3, "at": "q = (1/9, 1/9, 1/9)", "equivalent_wavevectors": 8, "frequency_cm-1": 47, "speed_km_per_s": 6.0, "lifetime_ps": 2.5, "percent_of_heat": 2.5}, {"branch": 1, "at": "q = (2/9, 2/9, 0)", "equivalent_wavevectors": 12, "frequency_cm-1": 42, "speed_km_per_s": 2.9, "lifetime_ps": 6.1, "percent_of_heat": 1.7}, {"branch": 1, "at": "q = (1/3, 1/9, 1/9)", "equivalent_wavevectors": 24, "frequency_cm-1": 48, "speed_km_per_s": 2.6, "lifetime_ps": 3.8, "percent_of_heat": 1.7}], "heat_capacity_weighted_anharmonic_linewidth_percent_of_frequency": 6.9, "that_linewidth_without_four_phonon_scattering_percent": 4.6, "cubic_forces_at_classical_thermal_displacements_percent_of_harmonic": 19, "four_phonon_percent_of_heat_carrying_phonons_scattering": 32, "tunnelling_percent_of_conductivity": 22}, "structure": {"cell": {"a": 8.382}, "sites": [["Ba", "8c", 0.25, 0.25, 0.25], ["Hf", "4a", 0, 0, 0], ["Zr", "4b", 0.5, 0.5, 0.5], ["O", "24e", 0.2491, 0, 0]], "relaxed_in": "r²SCAN", "starting_structure": "a calculated one from the Alexandria database"}, "ground_state": {"method": "r²SCAN", "program": "dft", "energy_above_hull_meV_per_atom": 0, "magnetic_order": "none"}, "notes_on_the_results": {"notes": ["The conductivity would be 56% higher without four-phonon scattering, and 2% lower in the relaxation-time approximation.", "Our own correction for the longest sound waves, which phono3py's mesh samples poorly, gives 6% of the conductivity.", "Tunnelling isn't calculated again for the mean values without four-phonon scattering, with one isotope of each element and in grains, but is held at 0.57 W/(m K).", "By the fitted force constants, the lowest optical mode at Γ is 41 cm⁻¹, with 100% of its kinetic energy on O; and the lowest mode of the waves that double the cell, at L, is 82 cm⁻¹, moving the atoms mostly across the wavevector, with 84% of its kinetic energy on Ba and 15% on Hf.", "At 600 K its phonons are strongly damped. Heat then also shifts their frequencies, which is left out, and can change the value by a third or more.", "A separate calculation of its harmonic spectrum, by frozen waves, found no imaginary mode at its own wavevectors."]}, "run_times": {"this_property": ["Drawing of randomly displaced supercells: 1 s on 4 vCPUs (Intel Xeon).", "r²SCAN single point, 46 runs: from 12 s (30 atoms, 4 k-points) to 25 s (40 atoms, 2×2×2 k-mesh) on 4 vCPUs (AMD EPYC), summing to 13 min.", "r²SCAN single point, 10 runs (50 atoms): from 10 s (2×2×2 k-mesh) to 15 s (12 k-points) on 16 vCPUs (AMD EPYC), summing to 1.9 min.", "r²SCAN DFPT permittivity and Born charges with their ground state (10 atoms, 4×4×4 k-mesh, further k-points of its own for the field's response): 16 s on 4 vCPUs (AMD EPYC).", "phono3py and FourPhonon, phonon Boltzmann transport with three-phonon scattering and randomly sampled four-phonon processes, after a fit of force constants to given forces (10 atoms, 729 three-phonon q-points): 72 s on 16 vCPUs (AMD EPYC).", "Together these used 1.7 vCPU-hours."]}}